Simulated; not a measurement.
{"material": "amorphous HfSiO₄", "defect": "Te in place of Hf", "method": "These results are calculated by density functional theory, in the hybrid HSE06 unless a key names another functional. The film is modelled by 6 periodic cells, with no surface, which were chosen from 8 for a low energy, a wide gap and few dangling bonds. First the learned potential PET-MAD-S 1.6 quenched them from the melt at about 70 K/ps, with springs to keep hot anions from pairing. r²SCAN then aged each by keeping whichever of over 100 local disturbances lowered it, and r²SCAN+rVV10 relaxed it to zero stress. Plain r²SCAN then relaxed its atoms once more. Each site is a random Hf atom of a cell. The film only relaxes about the defect, and isn't melted or annealed with it, so an impurity that was there during growth may be bonded otherwise. Our plane-wave PAW DFT code relaxed each charge at fixed volume and spin, first in r²SCAN (500 eV) from distorted starts and from the neighbouring charges' structures, and then in HSE06 (450 eV) from the best of those, at Γ. Spin–orbit coupling and zero-point motion are left out. Charged cells have Kumagai and Oba's correction, and vertical levels that of Gake et al., both in our own code, with the film's dielectric constants from perturbation theory in r²SCAN, at Γ in one to three of its cells.", "known_error": "In our tests, mostly on vacancies, H and main-group guests in oxides and nitrides, a site's thermodynamic level in HSE06 moved by 0.05 eV in VASP at the same structures (root mean square), by 0.2 in a cell four times as large, and by 0.2 with 60% more starts, which moved a mean of six sites by 0.1. Most hardly moved, and a few by 1 eV or more. Those starts moved HSE06's vertical levels by 0.4 eV, and formation energies in both HSE06 and r²SCAN by 0.2, apart from two sites in Si₃N₄. Where we compared them, HSE06's gaps of such cells lay from about 1.5 eV under measured ones (SiO₂ and AlN) to about 1 over (Nb₂O₅), so whether a level near an edge is in a real film's gap isn't settled.", "check_against_measurements": "In HSE06, eleven vertical levels in amorphous oxides were 0.9 eV from measured absorption, photoemission and detrapping energies (root mean square), which misses our bar of 0.6, though an absorption also has the attraction that these leave out. The error in a change was 1.2 eV, against 2.1 for predicting none. HSE06's thermodynamic levels in two silicate glasses failed against redox potentials in melts: under 80% of pairs were in order, and changes were worse than predicting none. A melt compensates each charge and these cells don't, and the errors follow the defect's charge, by about 1 eV for each unit.", "definitions": "A level is the Fermi level at which two relaxed charges are equal in energy, whatever barrier lies between them. A vertical level keeps the atoms of its first charge, and has no attraction between electron and hole. Each method's edges are its own highest filled and lowest empty levels of the same cell with nothing added. They can be tail states, and they and the film's own traps can lie on the miscoordinated atoms that a fast quench leaves. U is the level at which a charge gains an electron less that at which it loses one. It is given only at sites where every carrier is on or beside the defect, and the spin on the Te changes in both steps with no bond between anions made or broken, so its mean needn't be the difference of the mean levels. A carrier counts as spread if under about half of it lies in a sphere of 15 atoms' volume. So small a cell can't hold a shallow, hydrogen-like state. A state with no unpaired electron is spin-restricted. Each method has its own state of each charge, which is the lowest that it found, except that one with a spread carrier has to be 0.7 eV lower to count, and one with a carrier trapped elsewhere 0.5 eV. Charges that weren't tried can be lower, as the film itself can trap further carriers. A bond is any contact within 0.45 Å of the covalent radii's sum that no third atom bridges at over 80°. Formation energies have the Fermi level at the method's own valence edge, and exchange atoms with trigonal Te and hcp Hf. They leave out what the glass itself gained, where undoing the defect shows a gain. If the Te held all the change, its formal valence would be the charge plus 4. An atom's spin or share is that in its Voronoi cell.", "charges_tried": ["+2", "+1", "0", "−1"], "site": "4 of 6", "place_angstrom": [6.62, 8.73, 2.95], "bonds_of_the_Hf_that_was_there_in_r2scan": "O at 2.00, O at 2.05, O at 2.13, O at 2.14, O at 2.22, O at 2.28, O at 2.28 Å", "the_host_cells_atoms_by_number_of_bonds_in_r2scan": {"Hf": {"5": 4, "6": 9, "7": 5}, "O": {"2": 37, "3": 33, "4": 2}, "Si": {"4": 18}}, "structure_before_relaxing_made_from_the_r2scan_host": {"lattice_angstrom": [[11.671, 0.136, -0.065], [0.136, 11.793, 0.113], [-0.066, 0.114, 11.023]], "positions_angstrom": {"Hf1": [11.41, 11.2, 8.56], "Hf2": [4.65, 9.94, 5.41], "Hf3": [5.67, 0.86, 3.98], "Hf4": [9.27, 8.8, 1.05], "Hf5": [10.23, 3.2, 1.16], "Hf6": [3.83, 8.27, 1.97], "Hf7": [5.29, 6.45, 5.55], "Hf8": [5.61, 5.52, 9.22], "Hf9": [6.31, 8.98, 8.08], "Hf10": [10.28, 2.3, 8.36], "Hf11": [6.39, 11.01, 0.47], "Hf12": [8.24, 10.66, 5.15], "Hf13": [5.71, 2.35, 0.66], "Hf14": [7.97, 11.83, 8.65], "Hf15": [9.15, 7.39, 5.7], "Hf16": [7.79, 4.68, 6.71], "Hf17": [9.25, 2.15, 4.93], "O18": [7.54, 10.64, 6.95], "O19": [0.67, 1.09, 8.43], "O20": [11.48, 3.58, 7.49], "O21": [1.17, 6.86, 9.68], "O22": [1.81, 2.32, 6.34], "O23": [0.93, 4.69, 5.54], "O24": [10.71, 7.82, 8.32], "O25": [3.38, 10.98, 4.02], "O26": [9.76, 3.53, 10.1], "O27": [8.96, 8.13, 10.3], "O28": [9.8, 1.26, 1.34], "O29": [9.29, 5.88, 3.7], "O30": [0.27, 10.84, 6.74], "O31": [4.72, 10.29, 7.57], "O32": [9.98, 5.2, 1.3], "O33": [6.14, 0.87, 2.03], "O34": [3.28, 0.73, 7.89], "O35": [2.2, 9.01, 2.75], "O36": [5.1, 0.8, 10.74], "O37": [0.75, 9.47, 9.25], "O38": [7.55, 3.04, 0.27], "O39": [1.28, 7.79, 7.23], "O40": [2.63, 3.85, 2.88], "O41": [7.49, 4.55, 8.91], "O42": [5.82, 8.44, 6.19], "O43": [0.48, 3.04, 1.47], "O44": [7.77, 3.82, 4.8], "O45": [8.24, 8.19, 7.69], "O46": [6.71, 10.28, 9.63], "O47": [8.19, 11.91, 10.83], "O48": [2.85, 3.02, 0.34], "O49": [10.01, 11.86, 4.85], "O50": [3.21, 7.4, 0.32], "O51": [4.95, 3.49, 9.88], "O52": [6.02, 0.78, 8.04], "O53": [11.15, 2.63, 5.03], "O54": [9.58, 10.19, 8.83], "O55": [1.72, 5.28, 0.78], "O56": [2.62, 9.2, 5.48], "O57": [9.0, 2.96, 6.75], "O58": [11.02, 7.04, 5.2], "O59": [4.76, 8.36, 3.94], "O60": [8.16, 2.05, 8.95], "O61": [5.77, 5.23, 7.15], "O62": [3.35, 5.34, 9.81], "O63": [4.64, 2.51, 4.15], "O64": [10.49, 0.72, 9.95], "O65": [5.55, 7.44, 8.97], "O66": [5.17, 9.63, 1.46], "O67": [9.67, 0.57, 7.51], "O68": [6.45, 5.68, 0.0], "O69": [5.45, 6.95, 2.13], "O70": [7.2, 4.95, 2.42], "O71": [1.85, 6.92, 4.72], "O72": [10.32, 10.45, 0.78], "O73": [4.59, 5.15, 4.21], "O74": [0.56, 10.4, 4.23], "O75": [7.75, 9.99, 1.79], "O76": [9.26, 3.27, 3.03], "O77": [0.17, 5.55, 3.18], "O78": [9.28, 5.81, 6.89], "O79": [6.27, 10.54, 4.17], "O80": [7.31, 6.32, 5.37], "O81": [7.77, 7.42, 1.72], "O82": [2.49, 3.04, 8.75], "O83": [10.49, 7.73, 2.14], "O84": [10.0, 9.55, 5.61], "O85": [8.04, 8.71, 4.37], "O86": [7.51, 0.94, 4.7], "O87": [4.97, 3.69, 1.9], "O88": [4.8, 0.22, 5.76], "O89": [3.67, 6.99, 6.59], "Si90": [9.37, 8.56, 8.81], "Si91": [6.72, 6.18, 1.47], "Si92": [3.33, 3.66, 9.94], "Si93": [0.61, 7.98, 8.66], "Si94": [10.43, 6.18, 2.49], "Si95": [9.82, 11.92, 0.34], "Si96": [11.12, 10.73, 5.34], "Si97": [4.7, 0.16, 7.4], "Si98": [4.22, 3.85, 3.33], "Si99": [2.11, 9.98, 4.02], "Si100": [0.49, 3.26, 6.1], "Si101": [2.05, 1.76, 7.84], "Si102": [0.53, 5.99, 4.7], "Si103": [2.3, 6.34, 10.68], "Si104": [8.12, 3.38, 9.85], "Si105": [1.89, 3.8, 1.45], "Si106": [8.33, 4.56, 3.47], "Si107": [2.34, 7.66, 6.06], "Te108": [6.62, 8.73, 2.95]}}, "gap_in_hse06_ev": 5.93, "gap_in_r2scan_ev": 4.77, "levels": [{"charges": "+2/+1", "above_valence_edge_in_hse06_ev": 2.43, "below_conduction_edge_in_hse06_ev": 3.51, "above_valence_edge_in_r2scan_ev": 1.46}, {"charges": "+1/0", "above_valence_edge_in_hse06_ev": 1.33, "below_conduction_edge_in_hse06_ev": 4.6, "above_valence_edge_in_r2scan_ev": 0.64}, {"charges": "0/−1", "above_valence_edge_in_hse06_ev": 4.29, "below_conduction_edge_in_hse06_ev": 1.64, "above_valence_edge_in_r2scan_ev": 3.42}, {"charges": "+2/0", "above_valence_edge_in_hse06_ev": 1.88, "below_conduction_edge_in_hse06_ev": 4.05, "above_valence_edge_in_r2scan_ev": 1.05}], "vertical_levels": [{"from_charge": "+2", "to_charge": "+1", "above_valence_edge_in_hse06_ev": 4.52, "below_conduction_edge_in_hse06_ev": 1.42}, {"from_charge": "+1", "to_charge": "+2", "above_valence_edge_in_hse06_ev": 0.07, "below_conduction_edge_in_hse06_ev": 5.87}, {"from_charge": "+1", "to_charge": "0", "above_valence_edge_in_hse06_ev": 2.84, "below_conduction_edge_in_hse06_ev": 3.09}, {"from_charge": "0", "to_charge": "+1", "above_valence_edge_in_hse06_ev": 0.11, "below_conduction_edge_in_hse06_ev": 5.83}, {"from_charge": "0", "to_charge": "−1", "above_valence_edge_in_hse06_ev": 6.0, "below_conduction_edge_in_hse06_ev": -0.07, "notes_on_hse06": ["Here it lies within the conduction band."]}, {"from_charge": "−1", "to_charge": "0", "above_valence_edge_in_hse06_ev": 2.51, "below_conduction_edge_in_hse06_ev": 3.42}], "u_by_charge_in_hse06_ev": {"+1": -1.1, "0": 2.96}, "states_in_hse06": [{"charge": "+2", "unpaired_electrons": 0, "lowest_of_the_charges_tried_at_fermi_levels": "below 1.88 eV", "formation_energy_in_r2scan_ev": 6.44, "correction_included_in_hse06_ev": 0.48, "bonds_of_the_added_Te": "O at 1.84, O at 1.89, O at 1.90, O at 1.91, O at 2.01, O at 2.05 Å", "unpaired_electrons_tried_in_either_method": [0], "starts": {"HSE06": 1, "r²SCAN": 13}, "largest_force_ev_per_angstrom": 0.036, "relaxed_positions_of_atoms_that_moved_over_0.15_angstrom": {"Hf6": [3.85, 8.18, 1.77], "Hf13": [5.37, 2.33, 0.52], "O21": [1.01, 6.77, 9.66], "O26": [9.65, 3.45, 10.22], "O33": [5.88, 0.95, 1.97], "O35": [2.31, 8.8, 2.78], "O36": [4.99, 0.76, 10.63], "O38": [7.23, 2.88, 0.17], "O43": [0.62, 3.05, 1.36], "O48": [3.09, 3.11, 0.36], "O50": [3.1, 7.59, 0.06], "O51": [4.84, 3.46, 9.66], "O55": [1.86, 5.34, 0.77], "O56": [2.74, 9.08, 5.48], "O59": [5.11, 8.36, 3.75], "O66": [5.34, 9.59, 1.49], "O68": [6.17, 5.41, 0.05], "O69": [4.83, 6.51, 1.99], "O70": [7.19, 5.13, 2.5], "O74": [0.6, 10.22, 4.23], "O75": [7.76, 10.27, 1.95], "O81": [7.43, 7.78, 1.86], "O82": [2.27, 3.03, 8.85], "O85": [7.99, 8.86, 4.29], "O87": [5.07, 3.95, 1.98], "O89": [3.72, 6.88, 6.68], "Si91": [5.89, 5.39, 1.61], "Si99": [2.14, 9.81, 4.02], "Te108": [6.67, 9.06, 2.94]}}, {"charge": "+1", "unpaired_electrons": 1, "carriers": "on or beside the defect", "formation_energy_in_r2scan_ev": 7.9, "correction_included_in_hse06_ev": 0.1, "bonds_of_the_added_Te": "O at 1.92, O at 1.94, O at 1.99, O at 2.13, O at 2.19, O at 2.22 Å", "atoms_with_most_spin": [{"atom": "O59", "spin": 0.29, "from_the_added_atom_angstrom": 2.2, "bonds": "Hf at 2.19, Te at 2.22, Hf at 2.25, Hf at 2.42 Å"}, {"atom": "Te108", "spin": 0.23}, {"atom": "O81", "spin": 0.16, "from_the_added_atom_angstrom": 2.1, "bonds": "Si at 1.68, Te at 2.13, Hf at 2.20 Å"}, {"atom": "O85", "spin": 0.13, "from_the_added_atom_angstrom": 1.9, "bonds": "Te at 1.94, Hf at 2.15, Hf at 2.30 Å"}], "unpaired_electrons_tried_in_either_method": [1], "starts": {"HSE06": 1, "r²SCAN": 14}, "largest_force_ev_per_angstrom": 0.047, "relaxed_positions_of_atoms_that_moved_over_0.15_angstrom": {"Hf2": [4.55, 9.8, 5.51], "Hf13": [5.53, 2.36, 0.65], "O33": [5.96, 0.81, 2.01], "O38": [7.36, 2.98, 0.23], "O39": [1.42, 7.7, 7.31], "O42": [6.08, 8.57, 6.11], "O48": [2.98, 3.08, 0.37], "O50": [3.09, 7.54, 0.2], "O56": [2.45, 9.32, 5.44], "O69": [5.12, 6.69, 1.95], "O74": [0.56, 10.56, 4.14], "O81": [7.53, 7.53, 1.64], "O85": [8.18, 8.82, 4.22], "O87": [5.06, 3.64, 2.05], "O89": [3.87, 7.56, 6.44], "Si91": [6.55, 6.18, 1.45], "Te108": [6.66, 8.9, 3.02]}}, {"charge": "0", "unpaired_electrons": 0, "carriers": "on or beside the defect", "lowest_of_the_charges_tried_at_fermi_levels": "above 1.88 eV and below 4.29 eV", "formation_energy_in_r2scan_ev": 8.54, "bonds_of_the_added_Te": "O at 1.92, O at 1.93, O at 2.08, O at 2.17, O at 2.47 Å", "unpaired_electrons_tried_in_either_method": [0, 2], "starts": {"HSE06": 1, "r²SCAN": 22}, "largest_force_ev_per_angstrom": 0.011, "relaxed_positions_of_atoms_that_moved_over_0.15_angstrom": {"Hf7": [5.31, 6.57, 5.43], "Hf13": [5.54, 2.34, 0.62], "O32": [10.13, 5.16, 1.29], "O33": [6.0, 0.8, 1.99], "O38": [7.37, 2.98, 0.22], "O39": [1.39, 7.73, 7.32], "O42": [6.04, 8.55, 6.1], "O56": [2.49, 9.3, 5.51], "O59": [4.51, 8.19, 4.08], "O69": [5.26, 6.75, 2.01], "O85": [8.34, 8.87, 4.21], "O89": [3.83, 7.32, 6.58], "Te108": [6.81, 8.82, 3.04]}}, {"charge": "−1", "unpaired_electrons": 1, "carriers": "on or beside the defect", "lowest_of_the_charges_tried_at_fermi_levels": "above 4.29 eV", "formation_energy_in_r2scan_ev": 11.96, "correction_included_in_hse06_ev": 0.23, "bonds_of_the_added_Te": "O at 1.96, O at 2.09, O at 2.20, O at 2.42, O at 2.48 Å", "atoms_with_most_spin": [{"atom": "Te108", "spin": 0.49}, {"atom": "O75", "spin": 0.1, "from_the_added_atom_angstrom": 2.2, "bonds": "Hf at 2.03, Hf at 2.17, Te at 2.20 Å"}], "other_minima": [{"uncorrected_energy_over_this_in_hse06_ev": 0.15, "unpaired_electrons": 1}], "unpaired_electrons_tried_in_either_method": [1], "starts": {"HSE06": 2, "r²SCAN": 19}, "largest_force_ev_per_angstrom": 0.033, "relaxed_positions_of_atoms_that_moved_over_0.15_angstrom": {"Hf7": [5.33, 6.57, 5.4], "O42": [5.95, 8.51, 6.14], "O50": [3.07, 7.46, 0.36], "O59": [4.49, 8.22, 4.06], "O66": [4.89, 9.76, 1.16], "O69": [5.26, 6.8, 1.93], "O84": [10.02, 9.63, 5.74], "O85": [8.33, 8.85, 4.25], "O89": [3.77, 7.1, 6.56], "Te108": [6.78, 8.48, 3.13]}}]}